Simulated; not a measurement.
{"subject": "Diffusion of one Cu adatom on W(110) with Mn in a quarter of its top layer", "series": ["Adatoms on W(110) with Mn in a quarter of its top layer, in which the adatom changes", "Cu adatoms on W(110), with a solute in a quarter of its top layer, in which the solute changes"], "substrate": "The cell has Mn₄W₆₀ and one adatom, in 10.93 × 10.93 Å at 109°, and is 22.2 Å high. It was cut from the bcc crystal (a = 3.154 Å in PBEsol), with close-packed rows along x, and its lowest 32 atoms are held. The added element's arrangement is a chosen model, p(2×2), and wasn't compared with others, such as mixed, clustered or misfitted ones. In PBEsol the slab's moments of over 0.3 μB are all parallel. The clean slab was relaxed in each semilocal method, also from one random shake, which found nothing lower by over 0.02 eV. No other reconstruction was tried, whatever the real face does.", "method": {"PBEsol": "Plane-wave PAW in the DFT code, with a cutoff of 420 eV (the middle of a smooth one), 3 × 3 k-points centred on Γ, Gaussian smearing of 0.15 eV extrapolated to zero, and a dipole correction. Spin is collinear, with a free moment. Each site and saddle is converged to 0.03 eV/Å on DFT's own forces, and each saddle's DFT curvature along its path is negative or nearly zero, unless a doubt says otherwise. Forces had an SCF tolerance of 1e-6 eV an atom, which is looser than the default. Each energy had the default, and the program's search for lower electronic states. In a magnetic slab that search keeps the order of the slab's moments.", "r²SCAN+rVV10": "Converged in the same way at its own lattice constant (+0.2%), with a cutoff of 510 eV. PBEsol's points didn't give its barriers, so it had a search of its own, from those paths.", "RPBE": "Converged in the same way at its own lattice constant (+1.4%), with a cutoff of 420 eV. PBEsol's points didn't give its barriers, so it had a search of its own, from those paths.", "search": "The learned potential PET-OMat-S v1.0.0, corrected to this case's 20 PBEsol points, proposed the structures. From 14 unlike places it found 3 sites and traced 6 paths between sites, and 6 exchanges with one surface atom, of which DFT followed the lowest if it came within about 0.6 eV of the hops. Every energy here is DFT's, but which sites a saddle joins, and the stability of each point in other directions, rest on that corrected potential. An exchange that DFT didn't follow can still end far below the adatom's lowest site.", "left_out": "The energies have no zero-point or thermal part, and no spin–orbit coupling. The cell is neutral, and the surface has no defects but those named."}, "known_errors": ["No measurement on a strained, capped, alloyed or partly covered metal was compared. Against 87 measured barriers on flat faces, mostly of metals, r²SCAN+rVV10's median error is 26% (0.08 eV), more often too high than too low, which misses our mark of 20%. Between cases that share an adatom or a substrate and differ by over 0.1 eV, it has the right order in 169 of 186 pairs, with a mean error of 47% of the mean difference. The measurements have errors too, and those of different laboratories sometimes differ severalfold. On the 67 that all three have, the median errors are 25% in r²SCAN+rVV10, 26% in PBEsol and 19% in RPBE.", "Against 26 measured adsorption energies of metal atoms, nearly all on metals, r²SCAN+rVV10's median error is 26% (0.53 eV; always guessing the measured median gives 15%), and it binds too strongly in 21. That misses our mark of 10%.", "A harder search from other starts, begun on another potential, was made for 24 random cases of this sort. It changed none of 31 barriers by over 0.03 eV, and 2 more had a value in only one of the searches. Rearranged structures are only met by chance, and it met one over 0.1 eV below the usual search's lowest in 1 of those cases. In one its lowest site was 1.6 eV (20%) higher.", "In 15 random cases on flat metals, two more layers with a finer k-mesh and more vacuum changed barriers by a mean of 0.01 eV (2% of their mean size) and at most 0.03 eV, and adsorption energies by a mean of 0.04 eV (1% or less of their mean size) and at most 0.14 eV. In 1 case the larger cell gave no barrier. In one more the two cells' lowest sites were unlike structures, 2.8 eV apart.", "In 11 random cases on flat metals, a wider cell changed barriers by a mean of 0.01 eV (3% of their mean size) and at most 0.07 eV, and adsorption energies by a mean of 0.04 eV (1% of their mean size) and at most 0.11 eV. In one more the two cells' lowest sites were unlike structures, 1.1 eV apart."], "meanings": "An adsorption energy is from the clean slab and the free atom, and is negative where the atom binds. A barrier for hopping is the highest saddle on the lowest route that was found from the adatom's lowest site to a copy of it, less that site's energy. A structure counts as rearranged, and not as a site, if an atom of the slab has left its place, or if the adatom lies over 2 Å below where it would touch the slab from above (by covalent radii).", "doubts": ["Some of these results are doubtful; see the notes after them."], "energies_eV": {"barrier for hopping, in the easiest direction": {"PBEsol": 0.438, "r²SCAN+rVV10": 0.408, "RPBE": 0.312}, "adsorption energy": {"PBEsol": -3.975, "r²SCAN+rVV10": -3.904, "RPBE": -3.092}}, "agreement_between_methods": ["The barrier for hopping spans 0.126 eV among these 3 methods, or 33% of their mean size.", "The adsorption energy spans 0.883 eV among these 3 methods, or 24% of their mean size.", "They agree on the sign of each energy that more than one of them gives."], "rates_per_second": {"about": "At 25, 100, 250 and 400 °C, for crossing one copy of that saddle from the site that its barrier counts from, by transition-state theory with no tunnelling or recrossing. Every method takes PBEsol's prefactors, which treat the adatom alone, on a held slab, as a quantum harmonic oscillator. The prefactors haven't been checked against measurements, and an error of 0.1 eV in a barrier changes a rate 49-fold at 25 °C and 5.6-fold at 400 °C.", "hopping, in the easiest direction": {"prefactor": "1.9e12, 1.9e12, 1.9e12, 1.9e12 (from vibrations of 1.9, 3.7 and 5.4 THz at the site, and 3.3 and 5.9 THz across the saddle)", "PBEsol": "7.5e4, 2.3e6, 1.1e8, 1.0e9", "r²SCAN+rVV10": "2.4e5, 5.9e6, 2.2e8, 1.7e9", "RPBE": "1.0e7, 1.2e8, 1.9e9, 8.8e9", "fastest_over_slowest": "1.3e2, 50, 16, 8.8"}}, "routes_in_PBEsol": {"barrier for hopping, in the easiest direction": "Routes of this height span the whole plane. On the corrected potential one of them has 3 moves, of 2.4, 0.5 and 2.7 Å, and advances by (-1.8, 5.2) Å."}, "sites_and_saddles_in_PBEsol": {"lowest site": {"place": "0.2 Å from a long bridge (the lattice's own site)", "nearest_neighbours_A": "1 Mn at 2.37, 1 W at 2.51, 2 W at 2.77", "height_over_the_clean_slab's_outermost_atom_A": 1.7, "most_displaced_atom_of_the_slab": "Mn, by 0.13 Å", "adatom's_Bader_charge_e": -0.24, "adatom's_Hirshfeld_moment_muB_along_the_top_layer's": 0.04, "change_in_the_work_function_eV": -0.12, "atoms_around_the_adatom_A": "Cu 0.00 0.00 0.00; Mn -0.85 -1.19 -1.86; W 1.07 1.52 -1.69; W 1.92 -1.10 -1.67; W -1.68 1.45 -1.67; W 0.13 0.19 -3.82; W 0.12 -3.66 -1.69; W -3.49 -1.10 -1.69"}, "saddle of the hop": {"energy_over_the_lowest_site_eV": 0.438, "place": "a short bridge", "nearest_neighbours_A": "1 W at 2.46, 1 W at 2.49", "height_over_the_clean_slab's_outermost_atom_A": 2.04, "most_displaced_atom_of_the_slab": "W, by 0.05 Å", "adatom's_Bader_charge_e": -0.19, "adatom's_Hirshfeld_moment_muB_along_the_top_layer's": 0.0, "change_in_the_work_function_eV": -0.23, "adatom's_rough_share_of_the_motion_along_the_path": 0.98, "atoms_around_the_adatom_A": "Cu 0.00 0.00 0.00; W -0.40 1.32 -2.04; W 0.58 -1.32 -2.03; Mn -2.19 -1.29 -2.08; W 2.36 1.26 -2.02; W -3.11 1.29 -2.03; Mn 3.27 -1.29 -2.13"}}, "in_the_other_searches": {"r²SCAN+rVV10": {"lowest site": {"place": "0.3 Å from a threefold site", "nearest_neighbours_A": "1 W at 2.53, 1 W at 2.54, 1 W at 2.63", "size_of_the_adatom's_moment_muB": 0.1}, "saddle of the easiest hop": {"place": "a short bridge", "nearest_neighbours_A": "1 Mn at 2.38, 1 W at 2.45", "size_of_the_adatom's_moment_muB": 0.03}}, "RPBE": {"lowest site": {"place": "a long bridge (the lattice's own site)", "nearest_neighbours_A": "1 Mn at 2.47, 1 W at 2.55, 2 W at 2.88", "size_of_the_adatom's_moment_muB": 0.05}, "saddle of the easiest hop": {"place": "a short bridge", "nearest_neighbours_A": "1 Mn at 2.42, 1 W at 2.53", "size_of_the_adatom's_moment_muB": 0.04}}}, "clean_surface": {"work_function_eV": {"PBEsol": 4.8, "r²SCAN+rVV10": 4.88, "RPBE": 4.57}, "top_layer's_d_band_centre_from_the_Fermi_level_eV": {"PBEsol": {"Mn": -0.4, "W": -0.0}}, "largest_Hirshfeld_moment_of_an_atom_muB": {"PBEsol": 2.34, "r²SCAN+rVV10": 3.53, "RPBE": 2.98}}, "free_atom": {"moment_muB": {"PBEsol": 1.0, "r²SCAN+rVV10": 1.0, "RPBE": 1.0}}, "notes_on_the_results": {"doubts": ["The separate search in RPBE gave a lower barrier for hopping in the easiest direction. Its saddle isn't quite PBEsol's, so the difference may be a missed path's, and not the functional's."]}, "run_times": ["r²SCAN+rVV10 relaxation of a bulk metal in the DFT code (1 atoms): 9 s on 8 vCPUs (AMD EPYC).", "r²SCAN+rVV10 relaxation of a clean slab (64 atoms): 446 s on 16 vCPUs (AMD EPYC).", "PBEsol relaxation of a bulk metal in the DFT code (1 atoms): 8 s on 8 vCPUs (AMD EPYC).", "PBEsol relaxation of a clean slab, 2 runs (64 atoms): 62 to 636 s each on 16 vCPUs (AMD EPYC, Intel Xeon).", "search for sites and paths on the learned potential PET-OMat-S v1.0.0 (65 atoms): 288 s on 8 vCPUs (AMD EPYC).", "PBEsol single points that steer the search in the DFT code, 6 runs (65 atoms): 85 to 194 s each on 16 vCPUs (AMD EPYC, Intel Xeon).", "search for sites and paths on the learned potential PET-OMat-S v1.0.0, corrected to the DFT points so far, 9 runs (65 atoms): 122 to 412 s each on 8 vCPUs (AMD EPYC, Intel Xeon).", "PBEsol points that settle a minimum, and its search for lower states, in the DFT code (65 atoms): 842 s on 16 vCPUs (Intel Xeon).", "PBEsol points that settle a saddle, and its search for lower states, in the DFT code, 2 runs (65 atoms): 602 to 744 s each on 16 vCPUs (AMD EPYC).", "PBEsol single point of a clean slab, with the search for lower states, in the DFT code (64 atoms): 687 s on 16 vCPUs (Intel Xeon).", "PBEsol states of a free atom in the DFT code (1 atoms): 11 s on 8 vCPUs (AMD EPYC).", "PBEsol single points for the adatom's vibrations in the DFT code, 2 runs (65 atoms): 280 to 288 s each on 16 vCPUs (AMD EPYC).", "r²SCAN+rVV10 single point of a clean slab, with the search for lower states, in the DFT code (64 atoms): 467 s on 16 vCPUs (AMD EPYC).", "r²SCAN+rVV10 states of a free atom in the DFT code (1 atoms): 30 s on 8 vCPUs (AMD EPYC).", "r²SCAN+rVV10 points that settle a minimum, and its search for lower states, in the DFT code, 2 runs (65 atoms): 714 to 901 s each on 16 vCPUs (AMD EPYC).", "r²SCAN+rVV10 points that settle a saddle, and its search for lower states, in the DFT code, 2 runs (65 atoms): 872 to 1,060 s each on 16 vCPUs (AMD EPYC).", "r²SCAN+rVV10 single points that steer the search in the DFT code, 4 runs (65 atoms): 148 to 1,253 s each on 16 vCPUs (Intel Xeon).", "RPBE relaxation of a bulk metal in the DFT code (1 atoms): 7 s on 8 vCPUs (AMD EPYC).", "RPBE relaxation of a clean slab, 2 runs (64 atoms): 50 to 989 s each on 16 vCPUs (AMD EPYC).", "RPBE single point of a clean slab, with the search for lower states, in the DFT code (64 atoms): 824 s on 16 vCPUs (Intel Xeon).", "RPBE states of a free atom in the DFT code (1 atoms): 11 s on 8 vCPUs (AMD EPYC).", "RPBE points that settle a minimum, and its search for lower states, in the DFT code, 2 runs (65 atoms): 592 to 1,223 s each on 16 vCPUs (AMD EPYC, AMD EPYC 9755).", "RPBE points that settle a saddle, and its search for lower states, in the DFT code, 2 runs (65 atoms): 832 to 1,880 s each on 16 vCPUs (Intel Xeon).", "RPBE single points that steer the search in the DFT code, 4 runs (65 atoms): 118 to 227 s each on 16 vCPUs (AMD EPYC, AMD EPYC 9755, Intel Xeon)."]}